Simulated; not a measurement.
{"formula": "WMnB", "space_group": "C2/m", "property": "relaxed structure and formation energy", "method": {"name": "r²SCAN", "program": "our DFT code", "known_error": "On magnetic metals in our tests, it missed measured formation enthalpies by 0.08 eV per atom and volumes by 2% on average. Its competing phases and elements may have used any of our builds. Put on one zero, their energies agreed within 0.13 meV per atom in nine of ten, but about one magnetic run in fifty ended in another state."}, "notes": ["A learned potential took the relaxation's first steps, and DFT finished it. No distortion of lower symmetry was looked for, except any that an order of spins or orbitals brings, so the crystal may be unstable against one.", "The values with spin–orbit coupling rest on a further run, with no atom moved and the spins started along c. All the others leave it out. In our tests on six compounds, our DFT code and VASP differed by 0.01 eV per atom on average in the coupling's effect on the formation energy.", "The hull is built from a list of measured and predicted phases of these elements, in the same method. Most of those were relaxed by a learned potential and then loosely by DFT, which in a few left the potential's cell as it was.", "In our tests the cohesive energies of 22 transition metals missed by 0.4 eV per atom on average, and a compound carries its elements' errors in proportion.", "The states at the Fermi level are averaged over about 0.1 eV.", "The formation energy is relative to bcc W, antiferromagnetic δ-Mn (lower in r²SCAN than its usual form) and α-rhombohedral B.", "r²SCAN can give a metal moments that are too large, or that the real one lacks, and can choose the wrong order."], "values": {"formation_energy_eV_per_atom": -0.235, "energy_above_hull_meV_per_atom": 124, "cohesive_energy_eV_per_atom": 6.03, "band_gap_eV": 0.0, "states_at_fermi_level_per_eV_per_atom": 0.3, "unenhanced_sommerfeld_coefficient_mJ_per_K2_per_mol_of_atoms": 0.71, "density_g_per_cm3": 12.42, "volume_Å3_per_atom": 11.12, "magnetic_order": "antiferromagnetic", "kind_of_order_is_decided_in_this_method": true, "net_moment_μB_per_formula_unit": 0.0, "formation_energy_with_spin_orbit_eV_per_atom": -0.223, "band_gap_with_spin_orbit_eV": 0.0, "states_at_fermi_level_with_spin_orbit_per_eV_per_atom": 0.31, "dimensions_of_bonding": 3, "is_polar": false, "nearest_neighbours_Å": {"B–B": 1.86, "Mn–B": 2.17, "W–B": 2.3}, "neighbours": {"W": "4 B (2 at 2.30, 1 at 2.33 and 1 at 2.37 Å), 7 Mn at 2.66 to 2.95 Å and 5 W (2 at 2.82, 2 at 3.08 and 1 at 3.37 Å)", "Mn": "3 B (2 at 2.17 and 1 at 2.18 Å), 4 Mn (1 at 2.55, 1 at 2.84 and 2 at 3.08 Å) and 7 W at 2.66 to 2.95 Å", "B": "2 B at 1.86 Å (112° apart), 3 Mn (2 at 2.17 and 1 at 2.18 Å) and 4 W (2 at 2.30, 1 at 2.33 and 1 at 2.37 Å)"}, "lowest_mixture_of_other_formulas": [{"formula": "W2MnB2", "space_group": "P4/mbm", "share_of_atoms": 0.833, "formation_energy_eV_per_atom": -0.431, "structure_is_from": "the Materials Project"}, {"formula": "Mn", "share_of_atoms": 0.167}], "energy_above_that_mixture_meV_per_atom": 124}, "structure": {"cell": {"a": 10.077, "b": 3.077, "c": 4.355, "beta": 98.69}, "sites": [["W", "4i", 0.1434, 0, 0.3446], ["Mn", "4i", 0.4204, 0, 0.2017], ["B", "4i", 0.2322, 0, 0.8816]], "relaxed_in": "r²SCAN", "before_relaxation": {"source": "a calculated one from the Alexandria database", "space_group": "C2/m", "cell": {"a": 10.146, "b": 2.968, "c": 4.37, "beta": 102.82}, "sites": [["W", "4i", 0.1385, 0, 0.3295], ["Mn", "4i", 0.4188, 0, 0.209], ["B", "4i", 0.2303, 0, 0.8766]]}}, "notes_on_the_results": {"notes": ["Another structure of this formula, one built by analogy with a form of WFeB, in space group Pnma, lies 120 meV per atom below the crystal. That structure has a formation energy of −0.355 eV per atom and 10.6 Å³ per atom, and is listed with 12 atoms in its primitive cell. On its own mesh of k-points, that structure's gap is zero in r²SCAN.", "It has no gap, as the valence and conduction bands overlap, by at least 0.48 eV.", "With spin–orbit coupling it has no gap, as the valence and conduction bands overlap by at least 0.44 eV. Without it there is none, as they overlap by at least 0.48 eV. The two overlaps come from different k-points, so a change in them needn't all be the coupling's."]}, "run_times": {"relaxation_and_ground_state": ["The learned potential PET-OMat, first guess at the structure, which DFT may not use (6 atoms): 13 s on 4 vCPUs (AMD EPYC).", "Our DFT code, r²SCAN single point, 13 runs (6 atoms): from 11 s (144 k-points, spin-polarised) to 38 s (540 k-points, spin-polarised, light settings) on 4 vCPUs (Intel Xeon), summing to 5.0 min.", "Our DFT code, r²SCAN single point, 22 runs (spin-polarised): from 6 s to 54 s (both of those: 12 atoms, 288 k-points, light settings) on 16 vCPUs, summing to 6.5 min.", "Our DFT code, r²SCAN relaxation, 10 runs (spin-polarised): from 8 s (12 atoms, 300 k-points, 2 steps) to 43 s (12 atoms, 300 k-points, 9 steps) on 16 vCPUs, summing to 3.8 min.", "Our DFT code, r²SCAN single point with band energies, 3 runs (12 atoms, 735 k-points, spin-polarised): from 17 s (bands at 482 k-points) to 32 s (bands at 37 k-points) on 16 vCPUs, summing to 74 s.", "Our DFT code, r²SCAN single point with density of states (12 atoms, 144 k-points, 1,152-point k-mesh for the density of states, spin-polarised): 19 s on 16 vCPUs (Intel Xeon).", "Our DFT code, r²SCAN+SOC single point with density of states (12 atoms, 144 k-points, 1,152-point k-mesh for the density of states): 81 s on 16 vCPUs (Intel Xeon).", "Our DFT code, r²SCAN+SOC single point with band energies (12 atoms, 144 k-points, bands at 13 k-points): 22 s on 16 vCPUs (Intel Xeon).", "Together these used 4.0 vCPU-hours."]}}